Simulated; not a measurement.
{"formula": "Ca2As2O7", "space_group": "C2/m", "property": "Seebeck coefficient against doping and temperature", "of": {"carriers": "holes"}, "method": {"name": "Boltzmann equation at a constant relaxation time, on HSE06's bands with spin–orbit coupling, as our own script fitted them to its levels and r²SCAN's", "program": "The DFT code and BoltzTraP2 26.3.1"}, "notes": ["BoltzTraP2 interpolated the bands from 179 k-points that symmetry leaves distinct, and misses further points near the edges by about 1 meV.", "Each mass is that of one parabolic band with as many holes and the same conductivity or Seebeck coefficient.", "The values without an axis are for grains of all orientations side by side. In so low a symmetry the axes are the conductivity's principal ones, which are found anew at each doping and temperature.", "While one sign of carrier conducts, the coefficient depends on how the relaxation time changes with energy, and not on its length. The second set of values has scattering in proportion to the density of states, which in doped crystals missed measurements by more, nearly always falling short, and sometimes had the wrong sign.", "Doping only moves the Fermi level in the static crystal's bands, which is crude at 10²¹ per cm³. Phonon drag and polarons are left out, and whether the crystal can be so doped or so heated isn't calculated.", "The remaining notes are on the crystal's structure and ground state.", "A real form can lie above another if it is made at high pressure or temperature. DFT can also misrank two forms, as r²SCAN puts rutile above anatase, and hcp Co above bcc.", "The gap in r²SCAN is typically 20 to 30% too narrow, by our tests."], "caution": "Some of these results are doubtful; see the notes after them.", "structure": {"cell": {"a": 7.064, "b": 9.321, "c": 4.909, "beta": 101.5}, "sites": [["Ca", "4g", 0, 0.3067, 0], ["As", "4i", 0.226, 0, 0.4092], ["O", "2c", 0, 0, 0.5], ["O", "4i", 0.381, 0, 0.7135], ["O", "8j", 0.2341, 0.1494, 0.2237]], "relaxed_in": "r²SCAN", "starting_structure": "a calculated one from the Materials Project"}, "values": {"net_doping_per_cm3": [1e+18, 1e+19, 1e+20, 1e+21], "seebeck_coefficient_microvolt_per_K": {"300 K": [716, 518, 322, 143], "600 K": [800, 601, 403, 210], "900 K": [841, 642, 444, 247]}, "seebeck_coefficient_with_scattering_by_density_of_states_microvolt_per_K": {"300 K": [648, 450, 255, 82], "600 K": [740, 542, 344, 153], "900 K": [792, 594, 396, 200]}, "seebeck_coefficient_by_axis_microvolt_per_K": {"best conducting": {"300 K": [721, 523, 328, 154], "600 K": [807, 609, 411, 216], "900 K": [841, 643, 444, 246]}, "second": {"300 K": [709, 511, 315, 132], "600 K": [787, 588, 390, 196], "900 K": [850, 652, 454, 259]}, "third": {"300 K": [716, 518, 321, 132], "600 K": [798, 600, 402, 210], "900 K": [831, 632, 434, 238]}}, "conductivity_over_relaxation_time_1e18_per_ohm_m_s": {"300 K": [0.0093, 0.093, 0.91, 8.1], "600 K": [0.0062, 0.062, 0.62, 5.6], "900 K": [0.0044, 0.044, 0.43, 4.1]}, "conductivity_over_relaxation_time_by_axis_1e18_per_ohm_m_s": {"best conducting": {"300 K": [0.013, 0.13, 1.3, 12], "600 K": [0.0091, 0.091, 0.9, 8.5], "900 K": [0.0065, 0.065, 0.64, 6.1]}, "second": {"300 K": [0.0079, 0.078, 0.77, 6.6], "600 K": [0.0048, 0.048, 0.48, 4.3], "900 K": [0.0034, 0.034, 0.34, 3.1]}, "third": {"300 K": [0.0073, 0.073, 0.72, 6.2], "600 K": [0.0047, 0.047, 0.47, 4.2], "900 K": [0.0032, 0.032, 0.32, 2.9]}}, "fermi_level_below_the_valence_band_top_eV": {"300 K": [-0.15, -0.09, -0.03, 0.05], "600 K": [-0.37, -0.25, -0.13, 0.0], "900 K": [-0.61, -0.44, -0.26, -0.07]}, "conductivity_mass_in_electron_masses": {"300 K": [3.0, 3.0, 3.1, 3.5], "600 K": [4.5, 4.5, 4.6, 5.0], "900 K": [6.5, 6.5, 6.5, 7.0]}, "seebeck_mass_in_electron_masses": {"300 K": [5.6, 5.6, 5.6, 5.7], "600 K": [5.4, 5.4, 5.3, 5.2], "900 K": [4.9, 4.9, 4.9, 4.8]}, "highest_power_factor_over_relaxation_time_1e10_W_per_m_K2_s": {"300 K": 17, "600 K": 25, "900 K": 25}, "doping_at_that_power_factor_per_cm3": {"300 K": 8e+20, "600 K": 1e+21, "900 K": 1e+21}, "seebeck_coefficient_at_that_power_factor_microvolt_per_K": {"300 K": 159, "600 K": 210, "900 K": 247}, "gap_of_these_bands_eV": 5.71}, "ground_state": {"method": "r²SCAN", "program": "dft", "energy_above_hull_meV_per_atom": 9, "magnetic_order": "none"}, "notes_on_the_results": {"notes": ["The bands are r²SCAN's, corrected by a fit to HSE06's own levels at 54 k-points. Near the edges the fit misses a point that is left out of it by about 2 meV, on average.", "The bands have a gap of 5.71 eV, against a gap of 4.47 eV in r²SCAN with spin–orbit coupling.", "Within 0.3 eV of their top, the valence bands have maxima at the zone-boundary point k = (0, 0, 0.5) (one valley), at Γ (one valley), at a point near k = (0.04, 0.01, 0.3) (2 valleys, 0.13 eV lower), at the zone-boundary point k = (0, 1, 0.5) (one valley, 0.21 eV lower) and further off at other points. Here k is in the reciprocal axes of the conventional cell. Valleys with a barrier of under 15 meV between them count as one.", "The highest power factor is sought among the dopings of 10¹⁷ to 10²¹ per cm³ that give the coefficient the carriers' own sign, and leave the Fermi level within 0.5 eV of the gap. At 600 and 900 K it is still rising at one of those limits.", "The remaining notes are on the crystal's structure and ground state.", "The crystal lies 9 meV per atom above another structure of this formula, one built by analogy with a form of Ca₂V₂O₇, in space group P-1."], "on_the_method": {"known_error": "In our only tests with gaps over 1 eV in r²SCAN, on three oxides and TiCoSb, whose gaps reach 2.2 eV, it fell short of all 14 measured coefficients, typically by a third."}}, "run_times": {"this_property": ["r²SCAN+SOC single point with band energies, 5 runs (11 atoms, 60 k-points): from 7 s (bands at 11 k-points) to 26 s (bands at 84 k-points) on 16 vCPUs (AMD EPYC), summing to 77 s.", "Gaussian-process model of a hybrid's correction to the bands, 3 runs: 1 to 2 s each on 4 vCPUs (AMD EPYC), summing to 5 s.", "HSE06+SOC single point with band energies, 2 runs (11 atoms, 24 k-points, light settings): 80 s (bands at 19 k-points) and 1.8 min (bands at 24 k-points) on 16 vCPUs (AMD EPYC).", "BoltzTraP2, band interpolation and Boltzmann transport (11 atoms, 10 bands, 179 irreducible k-points): 8 s on 4 vCPUs (AMD EPYC).", "BoltzTraP2, band interpolation and search for valleys (11 atoms, 10 bands, 179 irreducible k-points): 3 s on 4 vCPUs (AMD EPYC).", "Together these used 72 vCPU-minutes."]}}